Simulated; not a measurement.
{"formula": "HfNiSi3", "space_group": "Cmmm", "property": "optical response and colour of a metal", "method": {"name": "r²SCAN", "program": "dft", "known_error": "In our tests on 21 metals, its reflectance near 633 nm missed the measured one by 4 percentage points in the median, but by 19 to 28 in copper, TiN and AuAl₂, and in an earlier test by 38 in VN."}, "notes": ["The spectrum is that of independent particles, without local fields or spin–orbit coupling. The free electrons' damping isn't calculated, but taken as 0.1 eV. The transitions between bands are smeared by 0.1 eV, and their lifetimes, which would smooth peaks and dips, are left out.", "A reflectance is a flat surface's at normal incidence, and the colour is that of its mirror reflection in daylight. They and ε are means over polarisations. The film is free-standing and has that mean ε, and the sunlight is AM1.5G. The sphere is far smaller than the wavelength, and a value for a range is a mean over photon energy.", "The lowest plasmon is taken as the first energy at which ε₁ rises through zero with an ε₂ under 2, or under 5 if that zero is sharp. The strongest peak of energy loss can lie far higher. Over 8 eV ε₁ often grazes zero, so the plasmon can be many eV wide, and another zero could have counted. Its energy hasn't been tested against measurement."], "values": {"unscreened_plasma_energy_of_free_electrons_eV": 3.49, "least_unscreened_plasma_energy_over_polarisations_eV": 2.28, "polarisation_of_plasmon_and_onset": "along a", "lowest_plasmon_eV": 19.21, "interband_onset_eV": null, "reflectance_percent": {"450 nm": 52, "550 nm": 53, "633 nm": 53, "650 nm": 54}, "permittivity_at_633_nm": {"ε1": 4.3, "ε2": 21}, "interband_ε2": {"0.5 eV": 56, "0.75 eV": 36, "1 eV": 41, "1.25 eV": 35, "1.5 eV": 26, "2 eV": 21, "3 eV": 19, "5 eV": 14}, "colour_CIELAB": {"L*": 78, "a*": 0, "b*": 0, "C*": 1}, "sunlight_absorbed_by_an_opaque_piece_percent": 43, "daylight_through_a_10_nm_film_percent": 21, "width_of_hyperbolic_range_eV": 0.0, "absorption_of_a_small_sphere_in_water_um2_per_um3": {"400 to 700 nm": 11, "700 to 1350 nm": 4.2}, "mean_interband_ε2_from_800_to_2500_nm": 37}, "structure": {"cell": {"a": 3.882, "b": 20.124, "c": 3.762}, "sites": [["Hf", "4i", 0, 0.1731, 0], ["Ni", "4j", 0, 0.3863, 0.5], ["Si", "4i", 0, 0.4422, 0], ["Si", "4j", 0, 0.0584, 0.5], ["Si", "4j", 0, 0.2797, 0.5]], "relaxed_in": "r²SCAN", "starting_structure": "a calculated one from the Alexandria database"}, "ground_state": {"method": "r²SCAN", "program": "dft", "energy_above_hull_meV_per_atom": 31, "magnetic_order": "none"}, "notes_on_the_results": {"notes": ["The free electrons' plasma energy is 3.49 eV (4.1 along a, 2.3 along b and 3.9 along c). The plasmon is given for light polarised along a, where the crystal conducts best. That polarisation's ε₁ first rises through zero at 0.80 eV, but with an ε₂ of 47 that is too damped to count as a plasmon. The lowest zero that is sharp, or has little loss, is the plasmon at 19.21 eV.", "For light polarised along a, the ε₂ of the transitions between bands is already over 1 at 0.3 eV, the lowest energy that is looked at, so no onset is given. A clear window, in which it stays under 1 just above the plasmon, is looked for only where the plasmon lies under 5 eV.", "At 633 nm, by axis, ε is −1.8 + 20i along a, 13 + 20i along b and 1.3 + 24i along c. Depending on the polarisation, it reflects 55% along a, 49% along b and 56% along c, a contrast of 7 points.", "The absorption of a small sphere of it in water has no strong, clear peak between 0.5 and 5 eV, but rises to 40 μm² per μm³ by 5 eV. The sphere's plasmon needs ε₁ near −3.5 and a small ε₂.", "From 2.30 eV to 4.80 eV, ε₁ is negative for one polarisation and positive for another, and that is the widest of several such stretches. But to count as hyperbolic it has to be larger in size than ε₂ in both, and no such range is 0.05 eV wide. Within that stretch it comes nearest at 3.84 eV, where ε is −2.5 + 13i along a, 2.9 + 15i along b and −1.6 + 12i along c.", "The remaining notes are on the crystal's structure and ground state.", "The crystal's relaxation began in space group P2/m with 10 atoms in the primitive cell, and ended within 0.03 Å of the higher symmetry of space group Cmmm."]}, "run_times": {"this_property": ["r²SCAN single point with independent-particle optics (10 atoms, 440 k-points, 124 bands, k·p interpolation between the k-points): 70 s on 16 vCPUs (AMD EPYC)."]}}